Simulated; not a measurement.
{"formula": "NbS4", "space_group": "C2/c", "property": "point defect", "of": {"defect": "Se on S's site", "site": ["S", "8f", 0.2474, 0.4407, 0.5558]}, "method": {"name": "r²SCAN+rVV10 supercell at one k-point, searched from several starting structures in PBEsol, corrected for its size, and set against HSE06's band edges", "program": "VASP 6.6.1, with our DFT code for the band edges and the permittivity, and pydefect 0.10.1 for the correction", "known_error": "This sort of defect wasn't checked systematically, but donors' levels deeper than 0.1 eV were 0.4 eV from measured ones on average, and anion vacancies' 0.6 eV; formation energies were 0.5 eV off for Schottky and Frenkel pairs, nearly all in halides, and a like calculation of neutral oxygen vacancies was 0.8 eV off."}, "notes": ["Charges from +2 to −4 were calculated, in a supercell of 60 atoms whose images lie 10.5 Å apart. There, at one mean-value k-point, away from Γ, VASP relaxed 25 defect structures with PBEsol, and then, with r²SCAN+rVV10, the best at each charge that the defect held. A relaxation stops, often at its first step in the second functional, once it is predicted to gain under 4 meV more in the first or 8 meV in the second, and that gain is counted. One that runs out of steps may have up to 50 meV left. The size correction (after Kumagai and Oba) uses a static permittivity of 5.1 to 11.8 by axis. Of three sites it is on the one that is lowest at a charge of 0, by 0.05 and 0.10 eV in PBEsol. Its other charges were started only there, and on another site its levels may differ. Of the four sites that S has, only three were calculated.", "An electron that might trap itself beside it wasn't sought. Only the nearest neighbours are listed, so longer bonds may be left out."], "caution": "Some of these results are doubtful; see the notes after them.", "values": {"stable_charges": null, "transition_levels": null, "formation_energy_with_fermi_level_at_valence_band_top_eV": null, "formation_energy_with_fermi_level_in_mid_gap_eV": null}, "structure": {"cell": {"a": 13.261, "b": 10.491, "c": 7.012, "beta": 112.78}, "sites": [["Nb", "8f", 0.133, 0.2516, 0.3828], ["S", "8f", 0.0114, 0.1539, 0.019], ["S", "8f", 0.03, 0.3488, 0.0361], ["S", "8f", 0.2265, 0.3099, 0.7564], ["S", "8f", 0.2474, 0.4407, 0.5558]], "relaxed_in": "r²SCAN+rVV10", "starting_structure": "a guess, made by putting other elements into another crystal's structure, and relaxing or resizing it with learned potentials"}, "ground_state": {"method": "r²SCAN+rVV10", "program": "our DFT code", "energy_above_hull_meV_per_atom": 16, "magnetic_order": "none"}, "notes_on_the_results": {"notes": ["The band edges are HSE06's, by our DFT code, 1.6 eV apart. Aligned by the mean electrostatic potential, HSE06's valence-band top lies 0.29 eV below r²SCAN+rVV10's, and its conduction-band bottom 0.22 eV above r²SCAN+rVV10's, whose gap is 1.10 eV with the supercell's settings. Unless it is said below, a deep level stays put while those edges move, so its depth changes by that edge's shift.", "The defect's levels aren't settled, since at a charge of −3 and −4 the whole cell rearranged. Started from the same rearrangement, the perfect supercell gains nothing that matters in PBEsol, so the rearrangement is the defect's own, and reaches too far for this cell.", "The study goes on without counting those runs of the defect, so none of the numbers below is settled. That leaves no calculated state at a charge of −3 and −4, though one there may be stable. It may lie far lower, so any formation energy below may be far too high, and any charge beyond those that were calculated is a guess. As the Fermi level rises through the gap, the defect's charge goes from 0 to −2. (0/−2) lies 1.33 eV above the valence-band top and 0.28 eV below the conduction-band bottom. It takes more than one electron at once, but there the charge −1 lies 0.09 eV higher, so near that a negative U isn't shown.", "At a charge of 0, it has 1 S at 2.22 Å and 2 Nb at 2.64 Å, where S had 1 S at 2.06 Å and 2 Nb at 2.50 Å. At a charge of −2, it has 1 S at 2.21 Å and 1 Nb at 2.68 Å, where S had 1 S at 2.06 Å and 2 Nb at 2.50 Å (of which 1 Nb is now 2.73 Å away).", "Formation energy, not settled: 0.19 eV with the Fermi level in mid-gap (0.19 eV at the valence-band top and −0.37 eV at the conduction-band bottom), under the conditions of growth that favour the defect most, with chemical potentials, counted from the elements at 0 K, of 0.00 eV for Se and 0.00 eV for S, in equilibrium with elemental S and elemental Se. Where the energy is below zero, the defect would form until it had moved the Fermi level. These energies put the crystal 16 meV per atom above its competing phases of other formulas, which is within the functional's error, so it is taken as level with them, which narrows the chemical potentials' range or fixes them.", "At a charge of −2 the defect can capture a hole from the valence-band top, which frees 1.24 eV. Its luminescence isn't settled, since its levels aren't, so these numbers are only for information. The atoms then move, by 13.2 amu^½ Å in mass-weighted distance, and give 0.40 eV to phonons, so the emission peaks at 0.84 eV. Of that relaxation, 0.09 eV is the correction for the cell's size, mostly for the ions' polarisation beyond it. The motion and its forces are only those within the cell. By the forces that set off that motion, the phonons' mean energy is 17 meV, and so the Huang–Rhys factor is 24. That makes the band 0.19 eV wide at half its height in the cold, and 0.34 eV at 300 K. The two states' parabolas cross 0.44 eV up, which is the classical barrier to capture without light. Any error in HSE06's gap passes into these energies. This capture is at the level (−1/−2), 1.24 eV above the valence-band top and 0.37 eV below the conduction-band bottom. That isn't among the levels above, since the state at a charge of −1 misses being stable by 0.09 eV where it comes nearest. In that state, with one unpaired electron and 90% of the atoms' spin on four S, it has 1 S at 2.22 Å and 2 Nb at 2.64 Å, where S had 1 S at 2.06 Å and 2 Nb at 2.50 Å.", "At a charge of −3 and −4 at least one starting structure didn't settle, or rearranged the whole cell, and is left out. That near the conduction-band bottom, and at so high a charge, (0/−2) may not lie in the gap at all, given the error of the correction for the cell's size.", "These further numbers aren't settled. States at a charge of −3 and −4 aren't counted, since the whole cell rearranged. If they are counted, then by r²SCAN+rVV10's own states, at +1, 0, −1, −2, −3 and −4, (0/−4) lies 0.54 eV below the conduction-band bottom, and the uncounted state at a charge of −3 misses being stable by 1.03 eV.", "The remaining notes are on the crystal's structure and ground state.", "Learned potentials relaxed some other structures of this formula and put them higher, and DFT didn't calculate them, so one may still be lower.", "At its size, the gap in r²SCAN+rVV10 is typically 20 to 40% too narrow, by our tests, and can be under half the real one."]}, "run_times": {"this_property": ["Our DFT code, r²SCAN single point (20 atoms, 24 k-points): 9 s on 4 vCPUs (AMD EPYC).", "Our DFT code, r²SCAN single point (20 atoms, 96 k-points): 10 s on 16 vCPUs (AMD EPYC).", "Our DFT code, r²SCAN single point with band energies, 2 runs (20 atoms, 24 k-points): 12 s (bands at 68 k-points) and 13 s (bands at 54 k-points) on 16 vCPUs (AMD EPYC).", "Our DFT code, r²SCAN single point with band energies, 2 runs (20 atoms): 16 s (24 k-points, bands at 15 k-points) and 16 s (45 k-points, bands at 4 k-points) on 4 vCPUs (AMD EPYC).", "Our DFT code, HSE06 single point with band energies (20 atoms, 36 k-points, bands at 5 k-points): 2.7 min on 32 vCPUs (AMD EPYC).", "Our DFT code, r²SCAN DFPT Γ-point phonons, permittivity and Born charges with their ground state (20 atoms, 60 k-points, further k-points of its own for the field's response): 2.2 min on 16 vCPUs (AMD EPYC).", "pydefect, finite-size charge corrections, 27 runs: 2 to 4 s each on 4 vCPUs (AMD EPYC), summing to 86 s.", "Its runs, timed or not, include those on the perfect crystal, and any on an element, but not those behind its hull of competing phases."]}}